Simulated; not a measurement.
{"formula": "Y2Ti2O7", "space_group": "Fd-3m", "property": "the band gap in LAK, TASK, mTASK or HLE17, semilocal stand-ins for a hybrid", "method": {"name": "a meta-GGA made for gaps, starting from the crystal as relaxed in r²SCAN", "program": "VASP 6.6.1", "settings": {"functional": "TASK"}, "run_in": "TASK", "in_general": "Each meta-GGA is self-consistent on the ground state's structure and magnetic order, without spin–orbit coupling. In our tests against measured gaps, mean errors for s–p semiconductors and wide-gap insulators were: TASK +0.1 and −0.5 eV, mTASK +0.4 and +0.5, LAK −0.2 and −2.4, HLE17 −0.3 and −1.7, and r²SCAN −0.6 and −2.5. All were low for oxides with empty d shells, and TASK averaged −0.7 in oxides and fluorides. VASP gives the levels, and our own scripts find the band edges. Any check in GPAW calls Libxc through a wrapper of our own for LAK and HLE17, and makes some of its PAW files afresh."}, "values": {"band_gap_in_TASK_in_eV": 3.64, "excess_of_the_least_direct_gap_over_the_band_gap_in_TASK_in_eV": 0}, "structure": {"origin_choice": 2, "cell": {"a": 10.095}, "sites": [["Y", "16c", 0, 0, 0], ["Ti", "16d", 0.5, 0.5, 0.5], ["O", "8a", 0.125, 0.125, 0.125], ["O", "48f", 0.4204, 0.125, 0.125]], "relaxed_in": "r²SCAN", "starting_structure": "a measured one from the Crystallography Open Database"}, "notes_on_the_results": {"notes": ["Band gap in TASK, by VASP, on the structure that r²SCAN gave: 3.64 eV, direct, at Γ.", "Band gap in r²SCAN itself, by our DFT code in the ground state: 3.28 eV, indirect, from X to Γ."]}, "run_times": {"this_calculation": ["VASP, TASK ground state and band-edge search (22 atoms, 4×4×4 k-mesh): 7.5 min on 16 vCPUs (Intel Xeon)."]}}